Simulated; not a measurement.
{"formula": "Ti4MnBi2", "space_group": "I4/mcm", "property": "a calculation that gave no result", "of": {"calculation": "a search for hops in a learned potential", "settings": {"ion": "Ti", "by": "vacancy"}}, "method": {"name": "a search for hops in a learned potential, for the crystal as relaxed in r²SCAN", "program": "UPET 0.3.1, and the DFT code"}, "notes": ["The remaining notes are on the crystal's structure and ground state.", "r²SCAN can give a metal moments that are too large, or that the real one lacks, and can choose the wrong order."], "structure": {"cell": {"a": 10.556, "c": 5.031}, "sites": [["Ti", "16k", 0.0821, 0.1966, 0], ["Mn", "4a", 0, 0, 0.25], ["Bi", "8h", 0.1409, 0.6409, 0]], "relaxed_in": "r²SCAN", "starting_structure": "a calculated one from the Materials Project"}, "ground_state": {"method": "r²SCAN", "program": "dft", "energy_above_hull_meV_per_atom": 0, "magnetic_order": "ferrimagnetic"}, "notes_on_the_results": {"notes": ["No barrier is given for Ti by vacancies, since the lowest path that was found between Ti's own sites needs a hop of 3.06 Å, while Mn's lie 2.58 Å from them, so that a cycle of jumps through those, which isn't tried, may be lower. So DFT had no sound path to calculate. The search ran in the learned potential PET-OMat, in a supercell of 56 atoms that repeats every 10.1 Å, with the crystal's lattice held. The vacancy and its saddles were then relaxed again in a cell of 224 atoms (18.0 Å), whose energies are given. Energies are counted from the vacancy's lowest form. The lowest hops are one of 3.06 Å in the ac plane, with its saddle at 1.04 eV; one of 3.04 Å, at 1.05 eV; one of 3.18 Å in the ab plane, at 1.36 eV; one of 3.30 Å along ⟨110⟩, at 1.37 eV. Of 6 candidate hops, 4 were followed to a saddle. As the potential relaxes them, without DFT, the hops that it followed to a saddle cross the crystal along c at 1.04 eV, which fails a check and may be far off. That figure doesn't count as a value. Every barrier, place, length and energy here, but the perfect crystal's, comes from structures that the learned potential relaxed and DFT didn't. Within one search, any second potential only recalculates the energies, with no atom moved, and its figures aren't given here."]}, "run_times": {"this_calculation": ["The learned potential PET-OMat, relaxations and nudged elastic bands for a vacancy's hops, then single points of the smaller cell in MACE-MPA-0 (55 atoms, at least 4 paths, minima and saddles relaxed again with 223 atoms): 2.5 min on 16 vCPUs (Intel Xeon)."]}}